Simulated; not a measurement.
{"formula": "Na3OCl", "space_group": "Pm-3m", "property": "point defect", "of": {"defect": "Ca on Na's site"}, "method": {"name": "r²SCAN supercell at one k-point, searched from several starting structures in PBEsol, relaxed in VASP, given its energies by single points in our DFT code, corrected for its size, and set against HSE06's band edges", "program": "VASP 6.6.1 for the supercells' structures, with our DFT code for their energies, our DFT code for the band edges and the permittivity, and pydefect 0.10.1 for the correction", "known_error": "Twenty donors' levels were 0.15 eV from measured ones on average, but the seven deeper than 0.1 eV were 0.4 off and the worst 1.4; formation energies were 0.5 eV off for Schottky and Frenkel pairs, nearly all in halides, and a like calculation of neutral oxygen vacancies was 0.8 eV off. All those tests but the oxygen vacancies' had VASP's energies for the supercells, and not our DFT code's. The cells weren't relaxed again in our DFT code, which would usually change the energies only slightly."}, "notes": ["Charges from +1 to −1 were calculated, in a supercell of 50 atoms whose images lie 10.0 Å apart. There, at one mean-value k-point, away from Γ, VASP relaxed nine defect structures with PBEsol, and then, with r²SCAN, the best at each charge that the defect held. A relaxation stops, often at its first step in the second functional, once it is predicted to gain under 4 meV more in the first or 8 meV in the second, and that gain is counted. One that runs out of steps may have up to 50 meV left. The size correction (after Kumagai and Oba) uses a static permittivity of 14.5.", "The remaining notes are on the crystal's structure and ground state.", "The gap in r²SCAN is typically 20 to 30% too narrow, by our tests."], "caution": "Some of these results are doubtful; see the notes after them.", "structure": {"cell": {"a": 4.466}, "sites": [["Na", "3c", 0, 0.5, 0.5], ["O", "1b", 0.5, 0.5, 0.5], ["Cl", "1a", 0, 0, 0]], "relaxed_in": "r²SCAN", "starting_structure": "a measured one from the Crystallography Open Database"}, "values": {"host_band_gap_eV": 3.58, "stable_charges": [1, 0], "further_charges_may_be_stable": true, "transition_levels": [{"charges": "+1/0", "above_valence_band_eV": 3.56, "below_conduction_band_eV": 0.02, "kind": "shallow donor"}], "formation_energy_with_fermi_level_at_valence_band_top_eV": {"+1": -1.73, "0": 1.83}, "formation_energy_with_fermi_level_in_mid_gap_eV": 0.07, "growth_for_these_energies": {"favours_the_defect": "most", "chemical_potentials_from_elements_at_0_K_eV": {"Ca": -2.37, "Na": 0.0}, "in_equilibrium_with": ["the phases into which the crystal would decompose, in its place", "elemental Na", "solid Na₂O from the Materials Project", "solid CaO from the Materials Project"]}}, "ground_state": {"method": "r²SCAN", "program": "our DFT code", "energy_above_hull_meV_per_atom": 7, "magnetic_order": "none"}, "notes_on_the_results": {"notes": ["Aligned by the mean electrostatic potential, HSE06's valence-band top lies 0.78 eV below r²SCAN's, and its conduction-band bottom 0.09 eV above r²SCAN's, whose gap is 2.71 eV with the supercell's settings. Unless it is said below, a deep level stays put while those edges move, so its depth changes by that edge's shift.", "The formation energies and levels are from single points in our DFT code with r²SCAN, at the same k-point, on the structures that VASP relaxed: the perfect cell's and the defect's at a charge of +1. The elements' energies are our DFT code's too, as the chemical potentials are. The structures, the spins, the orbitals that decide which states count and the band masses are VASP's. So are r²SCAN's own gap and band edges above.", "The level (+1/0) is shallow: no deeper state of its electron was found by a search that began in PBEsol, and a hydrogen-like model with a calculated band mass of 0.39 free-electron masses binds it by roughly 0.025 eV.", "At a charge of +1, it has 2 O at 2.22 Å and 4 Cl at 2.97 Å, where Na had 2 O at 2.23 Å and 3 Cl at 3.16 Å.", "These energies put the crystal 7 meV per atom above its competing phases of other formulas, which is within the functional's error, so it is taken as level with them, which narrows the chemical potentials' range or fixes them.", "At a charge of −1 the extra electrons spread widely from each of the search's usual starting structures that settled in PBEsol, whose conduction band lies too low. So three distorted starting structures were relaxed again at a k-point where that band lies 0.96 eV higher. None gave a settled structure with those electrons localised in the gap. A DX centre isn't ruled out.", "Cl₂ and O₂ are taken as no richer than at 1000 K and 1 bar, and all else is at 0 K. With the Fermi level less than 1.73 eV above the valence-band top its energy is below zero, so it would form until it had pushed the Fermi level back.", "Only the nearest neighbours are listed, so longer bonds may be left out. HSE06 often makes so wide a gap too narrow, by a few tenths of an eV or, in the widest, by over 2 eV, so levels may lie further from one edge or both than is given, and one just inside the true gap may be missed. The edges' error also passes into the formation energies of charged states, and of those with a shallow or localised carrier.", "Another form of this crystal is 3 meV per atom lower, so this one may be unstable to a distortion that this supercell can't hold."]}, "run_times": {"this_property": ["Our DFT code, r²SCAN single point, 2 runs (5 atoms): 3 s (500 k-points) and 4 s (5×5×5 k-mesh) on 4 vCPUs (Intel Xeon).", "Our DFT code, HSE06 single point with band energies (5 atoms, 5×5×5 k-mesh, bands at 2 k-points): 6 s on 16 vCPUs (AMD EPYC).", "Our DFT code, r²SCAN single point with band energies (5 atoms, 256 k-points, bands at 4 k-points): 5 s on 4 vCPUs (Intel Xeon).", "Our DFT code, r²SCAN DFPT Γ-point phonons, permittivity and Born charges with their ground state (5 atoms, 256 k-points, further k-points of its own for the field's response): 31 s on 4 vCPUs (AMD EPYC).", "pydefect, finite-size charge corrections, 8 runs: 2 s each on 4 vCPUs (AMD EPYC), summing to 16 s.", "Our DFT code, r²SCAN single point, 2 runs (50 atoms, 1 k-point): 6 s and 18 s (charged cell) on 4 vCPUs (Intel Xeon).", "Its runs, timed or not, include those on the perfect crystal, and any on an element, but not those behind its hull of competing phases."]}}